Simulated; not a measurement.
{"formula": "Ca2ZnGe3", "space_group": "Pmm2", "property": "orbital make-up of the electronic states", "method": {"name": "r²SCAN, with Löwdin's projections of the states", "program": "our DFT code", "known_error": "In our tests on 61 crystals, our DFT code and VASP agreed within 0.05 eV on a centre and 1 point on a share nine times in ten, but another choice of orbitals often changes a share by 10 to 60% of itself, and typically moves a centre by 0.1 eV, or by 0.3 for an early metal's d and 0.7 for a metal's p."}, "notes": ["Our DFT code projects the states on free atoms' orbitals, made orthogonal by Löwdin's method, and our own script averages over energy, so counts and shares are approximate.", "A shell's centre is the mean energy of the middle 80% of its filled states, over all its element's atoms, and its marks are the means around their 10% and 90% points. Its count includes its share of the bonds, so a formally empty shell has one too.", "In our tests against measurement (in arXiv:1505.05245 and arXiv:2007.11150), r²SCAN put the d states of Zn and Cd 1.6 to 3.2 eV too high.", "Energies are from the Fermi level, and states are counted down to −17 eV. A shell may have gaps between its marks, so its centre is a mean and needn't be a level. Weight in a distant band can pull a mark far out, and the centre too.", "Densities of states are of both spins, and are converged to about 5%, except beside narrow peaks and in dips. Those at the Fermi level are averaged over about 0.1 eV, so beside a steep edge they take in its tail.", "The rest of the states lies in shells that aren't named, such as most elements' outer s, or in no orbital, as between the atoms. Most metals' empty p shells aren't projected on, so their neighbours' counts and shares take in part of that weight.", "The empty d shell of Ca is projected on for the shares, and not for the counts.", "The d shell of Ca is wide enough to take in part of the neighbours' states, so its weight at the Fermi level can be too high."], "values": {"filled_shells": {"Zn 3d": {"electrons_per_atom": 9.9, "centre_eV": -8.05, "lower_mark_eV": -8.4, "upper_mark_eV": -7.7}, "Ge 4s": {"electrons_per_atom": 1.5, "centre_eV": -9.18, "lower_mark_eV": -11.7, "upper_mark_eV": -3.9}, "Ge 4p": {"electrons_per_atom": 3.5, "centre_eV": -3.24, "lower_mark_eV": -7.6, "upper_mark_eV": -1.0}}, "states_at_the_fermi_level_per_eV_per_atom": 0.28, "mean_states_per_eV_per_atom_in_ranges_from_the_fermi_level": {"−1.5 to 0 eV": 0.31, "−0.3 to 0 eV": 0.26, "0 to 0.3 eV": 0.31, "0 to 1.5 eV": 0.38}, "shares_at_the_fermi_level_percent": {"Ca 3d": 40, "Ge 4p": 35, "Ge 4s": 8, "the rest": 16}, "states_at_the_fermi_level_per_eV_per_atom_of_its_element": {"Ca 3d": 0.33, "Zn 3d": 0.007, "Ge 4s": 0.047, "Ge 4p": 0.2}}, "structure": {"cell": {"a": 4.333, "b": 4.346, "c": 7.075}, "sites": [["Ca", "1a", 0, 0, 0], ["Ca", "1c", 0.5, 0, 0.482], ["Zn", "1b", 0, 0.5, 0.664], ["Ge", "1b", 0, 0.5, 0.3241], ["Ge", "1d", 0.5, 0.5, 0.1574], ["Ge", "1d", 0.5, 0.5, 0.8121]], "relaxed_in": "r²SCAN", "starting_structure": "a calculated one from the Alexandria database"}, "ground_state": {"method": "r²SCAN", "program": "our DFT code", "energy_above_hull_meV_per_atom": 64, "magnetic_order": "none"}, "notes_on_the_results": {"notes": ["Within 1.5 eV of the Fermi level the density of states, per eV and atom and averaged over about 0.1 eV, is highest (0.48) at +1.25 eV. Within 1.5 eV of the Fermi level it is lowest (0.26) at −0.20 eV."]}, "run_times": {"this_property": ["Our DFT code, r²SCAN single point with density of states, 2 runs (6 atoms, 320 k-points, 2,250-point k-mesh for the density of states): 36 to 47 s each on 16 vCPUs (Intel Xeon).", "Of these, the runs added for the analysis of the shells (methods run: r²SCAN) used 13 vCPU-minutes.", "Of these, the runs added for the analysis of the Fermi level (methods run: r²SCAN) used 9.6 vCPU-minutes.", "A calculation may also rest on runs that weren't added for it."]}}